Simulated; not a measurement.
{"formula": "Cs2KRhF6", "space_group": "Fm-3m", "property": "spin–orbit splittings at the band edges", "method": {"name": "r²SCAN with spin–orbit coupling", "program": "dft", "known_error": "In our tests on 11 semiconductors with no atom heavier than tellurium, r²SCAN's split-off energies were typically 5% under the measured ones (in Carrier and Wei, arXiv:cond-mat/0403409), while its gaps are usually too narrow, and its spin splittings have had only one test against measurement (Sakano et al., arXiv:1205.3005)."}, "notes": ["The bands, and so the gap, were made self-consistent with spin–orbit coupling, with no atom moved.", "The crystal has an inversion, which with time reversal keeps every level twofold, so no band's spins are split.", "The remaining notes are on the crystal's structure and ground state.", "In our tests on compounds of Rh, Ir, Pd, Pt or Au with oxygen or a halogen, the gap in r²SCAN was typically 30 to 50% narrower than HSE06's, which may itself be too wide."], "structure": {"cell": {"a": 9.062}, "sites": [["Cs", "8c", 0.25, 0.25, 0.25], ["K", "4a", 0, 0, 0], ["Rh", "4b", 0.5, 0.5, 0.5], ["F", "24e", 0.2804, 0, 0]], "relaxed_in": "r²SCAN", "starting_structure": "a calculated one from the Materials Project"}, "values": {"r²SCAN_gap_without_the_coupling_eV": 2.75, "r²SCAN_gap_with_the_coupling_eV": 2.65, "valence_top_at": "X", "conduction_bottom_at": "X", "valence_split_off_energy_eV": 0.24, "valence_spin_splitting_meV": 0, "valence_spin_splitting_coefficient_α_eV_Å": 0, "conduction_spin_splitting_meV": 0, "conduction_spin_splitting_coefficient_α_eV_Å": 0}, "ground_state": {"method": "r²SCAN", "program": "dft", "energy_above_hull_meV_per_atom": 0, "magnetic_order": "none"}, "notes_on_the_results": {"notes": ["Without the coupling, the valence edge at X has three levels within 144 meV. With it, the second pair of levels there lies 205 meV lower than the first, and the third 315 meV lower. That fits one threefold level which the crystal field has split, with a split-off energy of 237 meV, though the levels' orbitals weren't examined. The coupling has the reverse of its sign in p orbitals, so papers often give this energy a minus sign.", "Without the coupling, the conduction edge isn't a threefold level that lies clear of the other bands, so it gets no split-off energy."]}, "run_times": {"this_property": ["r²SCAN+SOC single point with band energies (10 atoms, 4×4×4 k-mesh, with a search for the band edges over many further k-points): 5 s on 16 vCPUs (AMD EPYC)."]}}